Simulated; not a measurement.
{"formula": "Ba4Rh2Ag5", "space_group": "P2/m", "property": "orbital make-up of the electronic states", "method": {"name": "r²SCAN, with Löwdin's projections of the states", "program": "our DFT code", "known_error": "In our tests on 61 crystals, our DFT code and VASP agreed within 0.05 eV on a centre and 1 point on a share nine times in ten, but another choice of orbitals often changes a share by 10 to 60% of itself, and typically moves a centre by 0.1 eV, or by 0.3 for an early metal's d and 0.7 for a metal's p."}, "notes": ["Our DFT code projects the states on free atoms' orbitals, made orthogonal by Löwdin's method, and our own script averages over energy, so counts and shares are approximate.", "A shell's centre is the mean energy of the middle 80% of its filled states, over all its element's atoms, and its marks are the means around their 10% and 90% points. Its count includes its share of the bonds, so a formally empty shell has one too.", "Energies are from the Fermi level, and states are counted down to −12 eV, or −17 for Ba 5p. A shell may have gaps between its marks, so its centre is a mean and needn't be a level. Weight in a distant band can pull a mark far out, and the centre too.", "Densities of states are of both spins, and are converged to about 5%, except beside narrow peaks and in dips. Those at the Fermi level are averaged over about 0.1 eV, so beside a steep edge they take in its tail.", "The rest of the states lies in shells that aren't named, such as most elements' outer s, or in no orbital, as between the atoms. Most metals' empty p shells aren't projected on, so their neighbours' counts and shares take in part of that weight.", "The empty d shell of Ba is projected on for the shares, and not for the counts.", "The d shell of Ba is wide enough to take in part of the neighbours' states, so its weight at the Fermi level can be too high.", "These states are calculated without spin–orbit coupling, which would split Ba 5p."], "structure": {"cell": {"a": 7.488, "b": 4.713, "c": 8.707, "beta": 92.81}, "sites": [["Ba", "2m", 0.2659, 0, 0.5996], ["Ba", "2m", 0.2795, 0, 0.143], ["Rh", "2n", 0.4215, 0.5, 0.3676], ["Ag", "1b", 0, 0.5, 0], ["Ag", "2n", 0.0505, 0.5, 0.3365], ["Ag", "2n", 0.3517, 0.5, 0.872]], "relaxed_in": "r²SCAN", "starting_structure": "a calculated one from the Alexandria database"}, "values": {"filled_shells": {"Ba 5p": {"electrons_per_atom": 6.0, "centre_eV": -13.85, "lower_mark_eV": -14.2, "upper_mark_eV": -13.6}, "Rh 4d": {"electrons_per_atom": 8.8, "centre_eV": -1.7, "lower_mark_eV": -3.0, "upper_mark_eV": -0.6}, "Ag 4d": {"electrons_per_atom": 9.9, "centre_eV": -4.82, "lower_mark_eV": -5.4, "upper_mark_eV": -4.2}}, "states_at_the_fermi_level_per_eV_per_atom": 0.55, "mean_states_per_eV_per_atom_in_ranges_from_the_fermi_level": {"−1.5 to 0 eV": 0.75, "−0.3 to 0 eV": 0.51, "0 to 0.3 eV": 0.55, "0 to 1.5 eV": 0.62}, "shares_at_the_fermi_level_percent": {"Ba 5d": 32, "Rh 4d": 32, "Ag 4d": 3, "the rest": 32}, "states_at_the_fermi_level_per_eV_per_atom_of_its_element": {"Ba 5d": 0.49, "Rh 4d": 0.97, "Ag 4d": 0.042}}, "ground_state": {"method": "r²SCAN", "program": "our DFT code", "energy_above_hull_meV_per_atom": 96, "magnetic_order": "none"}, "notes_on_the_results": {"notes": ["Within 1.5 eV of the Fermi level the density of states, per eV and atom and averaged over about 0.1 eV, is highest (1.27) at −1.35 eV. It stays above half of that from −2.18 to −0.58 eV, which reaches beyond those 1.5 eV. Within 1.5 eV of the Fermi level it is lowest (0.41) at +0.70 eV."]}, "run_times": {"this_property": ["Our DFT code, r²SCAN single point with density of states, 2 runs (11 atoms, 160 k-points, 1,008-point k-mesh for the density of states): 59 to 71 s each on 16 vCPUs (Intel Xeon).", "Of these, the runs added for the analysis of the shells (methods run: r²SCAN) used 16 vCPU-minutes.", "Of these, the runs added for the analysis of the Fermi level (methods run: r²SCAN) used 19 vCPU-minutes.", "A calculation may also rest on runs that weren't added for it."]}}